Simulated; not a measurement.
{"formula": "C3H7CdNO6", "space_group": "Pna2_1", "property": "band gap under pressure", "method": {"name": "r²SCAN+rVV10, from cells of slightly less and more volume with the shape and atoms relaxed, at 0 K", "program": "dft", "known_error": "In our tests of r²SCAN on nine mostly stiff crystals without moments, the gap's dE/d ln V was on average 1.0 eV from the measured one and its dE/dP 7 meV per GPa, though a soft crystal's error per GPa can be many times that."}, "notes": ["The remaining notes are on the crystal's structure and ground state.", "The gap in r²SCAN+rVV10 is typically 20 to 30% too narrow, by our tests."], "values": {"gap_slope_with_pressure_meV_per_GPa": -62.9, "gap_slope_with_log_volume_eV": 1.72, "least_direct_gap_slope_with_log_volume_eV": 1.66, "hydrostatic_bulk_modulus_GPa": 27.4}, "structure": {"cell": {"a": 6.931, "b": 9.485, "c": 10.569}, "sites": [["N", "4a", 0.1643, 0.1353, -0.0029], ["H", "4a", 0.0635, 0.2342, 0.3648], ["H", "4a", 0.0225, 0.1092, 0.0177], ["H", "4a", 0.174, 0.1747, 0.9068], ["H", "4a", 0.1269, 0.7655, 0.0703], ["H", "4a", 0.2185, 0.2046, 0.0623], ["H", "4a", 0.2448, 0.0444, 0.0036], ["H", "4a", 0.1974, 0.9753, 0.3414], ["Cd", "4a", 0.0998, 0.4934, 0.2076], ["C", "4a", 0.0538, 0.7936, 0.7982], ["C", "4a", 0.2051, 0.4676, 0.9236], ["C", "4a", 0.2392, 0.7905, 0.1414], ["O", "4a", 0.0273, 0.4672, 0.9061], ["O", "4a", 0.0803, 0.7122, 0.7052], ["O", "4a", 0.1486, 0.9022, 0.8231], ["O", "4a", 0.17, 0.4031, 0.6237], ["O", "4a", 0.2368, 0.2048, 0.7307], ["O", "4a", 0.2151, 0.9582, 0.5312]], "relaxed_in": "r²SCAN+rVV10", "starting_structure": "a measured one from the Crystallography Open Database"}, "ground_state": {"method": "r²SCAN+rVV10", "program": "dft", "energy_above_hull_meV_per_atom": 101, "band_gap_eV": 5.26, "magnetic_order": "none"}, "notes_on_the_results": {"notes": ["With 2% less and more volume (steps of 0.02 in ln V), and the shape and atoms relaxed, the pressure changes by +0.57 and −0.52 GPa, which is a bulk modulus of 27.4 GPa. Each 1% of volume changes a by 0.33%, b by 0.28% and c by 0.39%.", "The r²SCAN+rVV10 gap changes by −35 meV when squeezed and by +34 meV when stretched, so dE/d ln V is 1.72 eV and dE/dP is −62.9 meV per GPa.", "The least direct gap changes by −34 meV when squeezed and by +32 meV when stretched, so its dE/d ln V is 1.66 eV and its dE/dP is −60.4 meV per GPa."]}, "run_times": {"this_property": ["r²SCAN+rVV10 relaxation in a fixed cell, 6 runs (72 atoms, 60 k-points): from 78 s (1 step) to 5.1 min (7 steps) on 16 vCPUs (Intel Xeon), summing to 15 min.", "r²SCAN+rVV10 single point with band energies, 3 runs (72 atoms, 16 k-points): from 39 s (bands at 22 k-points) to 1.7 min (bands at 71 k-points) on 16 vCPUs (Intel Xeon), summing to 3.1 min.", "Together these used 4.7 vCPU-hours."]}}